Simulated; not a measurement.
{"formula": "Sc5ZrRu4", "space_group": "P4/mmm", "property": "Bader charges", "method": {"name": "r²SCAN, with Bader's analysis of the density", "program": "our DFT code", "known_error": "In our tests on over 100 crystals, our DFT code's and VASP's mean charges of an element differed by 0.01 e in the median, and by about 0.3 e at most, in perchlorates, where our DFT code's match a calculation with all the electrons."}, "notes": ["Sites are numbered by element in the order of the structure's list, and are given only where an element's atoms differ by 0.05 e or more.", "A Bader charge is not an oxidation state: in a salt it's usually smaller, and in an alloy it also counts how the atoms share the space.", "Our own script averages the atoms' charges, and gives any maximum of the density on a bond between two like atoms of a non-metal or metalloid to those atoms.", "Electrons between the atoms, as in an electride, count as an atom's unless the density has a maximum there."], "caution": "The crystal's structure or ground state is in some doubt; see the notes after the results.", "values": {"mean_charges_e": {"Sc": 1.43, "Zr": -0.5, "Ru": -1.66}, "charges_of_unlike_sites_e": {"Sc1": 1.49, "Sc2": 1.49, "Sc3": 1.34, "Ru1": -1.52, "Ru2": -1.81}, "mean_basin_volumes_Å3": {"Sc": 10.8, "Zr": 30.1, "Ru": 23.8}}, "structure": {"cell": {"a": 3.205, "c": 17.447}, "sites": [["Sc", "1a", 0, 0, 0], ["Sc", "2g", 0, 0, 0.1815], ["Sc", "2g", 0, 0, 0.3605], ["Zr", "1d", 0.5, 0.5, 0.5], ["Ru", "2h", 0.5, 0.5, 0.092], ["Ru", "2h", 0.5, 0.5, 0.2774]], "relaxed_in": "r²SCAN", "starting_structure": "a calculated one from the Alexandria database"}, "ground_state": {"method": "r²SCAN", "program": "our DFT code", "energy_above_hull_meV_per_atom": 117, "magnetic_order": "ferromagnetic", "kind_of_order_is_decided_in_this_method": false}, "notes_on_the_results": {"notes": ["The remaining notes are on the crystal's structure and ground state.", "The magnetic order is undecided, since the lowest states are too close to rank with confidence. DFT often gives a metal weak moments that the real one lacks, so this one's may not be real."]}, "run_times": {"this_property": ["Our DFT code, r²SCAN single point with Bader charges (10 atoms, 512 k-points, spin-polarised): 42 s on 16 vCPUs (Intel Xeon)."]}}